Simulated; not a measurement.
{"formula": "SrCa2CrF8", "space_group": "Pmmm", "property": "effective masses", "method": {"name": "r²SCAN+U without spin–orbit coupling or phonons, as the bare bands' conductivity masses, averaged over each edge's carriers at 300 K", "program": "The DFT code and BoltzTraP2 26.3.1"}, "notes": ["A carrier's mass is the harmonic mean over directions.", "The distance to the next band is the least at one k-point, among the states within 0.1 eV of the edge.", "The moments are held in their order, which a real crystal may have lost at 300 K. Another order, even of nearly the same energy, can halve or double a heavy mass.", "Values are capped at 50 mₑ. A heavier mass is only rough, and the interpolation's noise can make it far too light.", "These masses can depend strongly on the U, and with the same U two codes differed by a quarter in one of our tests. Real carriers in such a crystal may hop as small polarons, which are left out.", "The remaining notes are on the crystal's structure and ground state.", "In our tests on five chlorides and bromides, the gap in r²SCAN with a U was up to 1.5 eV too narrow. We have tested no fluoride, whose gap may be several eV too narrow.", "r²SCAN+U can choose the wrong magnetic order, or give one to a crystal that really has none."], "caution": "Some of these results are doubtful; see the notes after them.", "structure": {"cell": {"a": 4.042, "b": 5.463, "c": 7.432}, "sites": [["Sr", "1a", 0, 0, 0], ["Ca", "2t", 0.5, 0.5, 0.2647], ["Cr", "1c", 0, 0, 0.5], ["F", "2o", 0.5, 0.2603, 0], ["F", "2p", 0.5, 0.2459, 0.5], ["F", "4u", 0, 0.2484, 0.2781]], "relaxed_in": "r²SCAN+U (U = 1 eV on Cr)", "starting_structure": "a calculated one from the Alexandria database"}, "values": {"electron_mass_mₑ": "over 50", "electron_masses_by_direction_mₑ": {"along c": "over 50", "along b": "over 50", "along a": "over 50"}, "electron_density_of_states_mass_mₑ": 20, "effective_density_of_conduction_states_at_300_K_per_cm3": 2.2e+21, "distance_to_the_next_conduction_band_of_its_spin_eV": 1.28, "hole_mass_mₑ": "over 50", "hole_masses_by_direction_mₑ": {"along b": "over 50", "along a": "over 50", "along c": "over 50"}, "hole_density_of_states_mass_mₑ": 26, "effective_density_of_valence_states_at_300_K_per_cm3": 3.3e+21, "distance_to_the_next_valence_band_of_its_spin_eV": 0.5}, "ground_state": {"method": "r²SCAN+U", "program": "dft", "energy_above_hull_meV_per_atom": 79, "magnetic_order": "antiferromagnetic"}, "notes_on_the_results": {"notes": ["Electrons: 58 mₑ along c, 100 along b and 260 along a, with a harmonic mean of 97. Their density-of-states mass, with all bands and valleys, is 19.5 mₑ. At the edge's own wavevector, the next band of its spin lies 2.23 eV higher. Among the states within 0.1 eV of the edge, that vertical distance falls to about 1.28 eV.", "Holes: 73 mₑ along b, 110 along a and 2700 along c, with a harmonic mean of 130. Their density-of-states mass, with all bands and valleys, is 25.9 mₑ. At the edge's own wavevector, the next band of its spin lies 0.52 eV lower. Among the states within 0.1 eV of the edge, that vertical distance falls to about 0.50 eV.", "The gap of these bands, 1.93 eV, is well under HSE06's, 3.99, but HSE06 can overstate the gaps of such compounds, so either may be the nearer.", "The magnetic cell is twice as large as the crystal's primitive cell. That folds the bands, so the next band can be the same one, brought from another wavevector."], "on_the_method": {"known_error": "We have no test on magnets or on bands as narrow as its electrons' and holes', whose masses depend strongly on the functional and the U, and whose real carriers often hop as small polarons."}}, "run_times": {"this_property": ["r²SCAN+U single point with band energies, 4 runs (24 atoms, 128 k-points, spin-polarised): from 23 s (bands at 36 k-points) to 64 s (bands at 320 k-points) on 16 vCPUs (AMD EPYC), summing to 3.0 min.", "BoltzTraP2, band interpolation and Boltzmann transport (24 atoms, 4 bands, 40 irreducible k-points): 4 s on 4 vCPUs (AMD EPYC).", "Together these used 48 vCPU-minutes."]}}